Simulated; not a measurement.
{"material": "amorphous SiO₂/largely crystalline HfO₂ with an oxide layer of 75% Ce and 25% Nb", "family": "dipole layers between amorphous silica and largely crystalline hafnia", "design": {"dopant": "Nb", "codopant": "Ce", "share": 75}, "added_cations_1e14_per_cm2": {"Ce": 5.44, "Nb": 1.81}, "method": "Learned potentials made this structure. NEP89 quenched the two films, and PET-MAD relaxed them, and then, with every mass set to 25 u, melted the middle of the stack at 5000 K, held it at 3200 K for 4.5 ps, cooled it to 1400 K in 9 ps and then to 100 K, and relaxed it. r²SCAN at 500 eV (PAW, Γ point, dipole correction) then relaxed it for up to 12 steps, towards 0.12 eV/Å. Atoms tagged 0 stayed where the potentials put them, and those tagged 2 moved as one body. The undoped stacks' and crystalline oxides' values were calculated beforehand in the DFT code, with the same PAW files. A threshold shift is the vacuum step of a blank, which is the same stack with a layer of HfO₂, less this stack's.", "check_against_measurements": "This method missed its check: for six elements, differences between mean shifts were 0.32 V off, where 0.25 was allowed and predicting no change gives 0.44. That supports a large change's direction, and not its size. The other quantities are unchecked. No measured shift was compared for Ce. No measured shift was compared for Nb.", "limits": "There is no silicon channel, gate metal or fixed charge, and the layer was put at the interface by hand. The potentials have no explicit long-range electrostatics. PET-MAD's energies favour large dipoles more than r²SCAN's do, so it probably exaggerates differences between layers. The slab's free faces can set its gap. The melt's height is fixed by an assumed volume for each oxide, which the added thickness mostly repeats.", "note": "This is one small glass. Its step scatters from glass to glass by 0.6 to 1.2 V, depending on the layer, so only the mean of many is a prediction. A state's shares are as the DFT code divides it among the atoms, and another division would give other shares.", "zero_of_the_shifts": "The blank only adds HfO₂ to HfO₂, which should shift nothing, yet its vacuum step lies 0.26 ± 0.05 V from that of the stack with no layer, for an unknown cause. So the zero of these shifts is unsure by about that much, and those from the blank were mostly more negative than the measured ones.", "threshold_shift_of_all_cells_V": {"mean": -0.548, "standard_error": 0.058, "cells": 121, "mean_from_the_stack_with_no_layer": -0.285}, "r2SCAN": {"vacuum_step_hafnia_less_silica_eV": -0.837, "slab_gap_eV": 0.91, "highest_filled_state_shares": {"Si": 0.0, "O": 0.95, "Hf": 0.04, "Ce": 0.0, "Nb": 0.0}, "lowest_empty_state_shares": {"Si": 0.0, "O": 0.03, "Hf": 0.0, "Ce": 0.97, "Nb": 0.0}, "threshold_shift_V": -0.671, "largest_force_left_eV_per_angstrom": 0.104, "dopants": {"Ce": {"effective_coordination_number": 4.55, "oxygen_bond_angstrom": 2.194, "share_of_its_oxygens_on_Si": 0.54, "share_of_its_oxygens_on_Hf": 0.36}, "Nb": {"effective_coordination_number": 4.33, "oxygen_bond_angstrom": 1.906, "share_of_its_oxygens_on_Si": 0.1, "share_of_its_oxygens_on_Hf": 0.6}}, "Si_O_Si_bridges": 39, "oxygens_on_one_Si": 18, "O_O_bonds": 0}, "structure_from_the_learned_potentials": {"cell_angstrom": [10.5, 10.5, 30.0], "elements": "Si O O O O O O Si O Si O O Si O Si Si O O O O O O O Si O Si Si Si O Si O O Si O Si O O O Si Si O O O O O O Si Si O O O O O O Si Si O O O O O Si Si O O O O Si O Si O Si O Hf Hf O Hf Hf Hf O O Hf Hf O O Hf Hf O Hf O O O O O O O Hf O Hf Hf O O O Hf O O O O O O Hf O O Hf O O O Hf O O O Hf O O O Hf O Hf O O O O O O O Hf Hf O Hf Hf O O O O Ce O Nb Ce O O O O O Ce O O O O Ce Ce Ce O O O O O Nb O O", "tags": "0001010101010001011001101010100111000001011010011110001100101100101111101222212122212212112121222111122122112211111112222221122111212121122121111111111111111111111111111", "positions_angstrom": [[4.192, 7.309, 6.558], [10.113, 2.678, 7.234], [5.676, 0.878, 5.436], [4.998, 5.821, 9.955], [7.445, 2.252, 6.941], [6.983, 3.192, 17.03], [2.158, 2.069, 6.712], [4.378, 4.711, 10.948], [2.629, 6.923, 6.33], [2.279, 2.641, 13.329], [1.363, 6.406, 8.658], [5.759, 1.799, 12.728], [7.486, 5.762, 8.892], [6.693, 7.176, 8.779], [5.198, 10.013, 6.255], [7.995, 0.425, 9.988], [8.448, 8.192, 6.691], [6.478, 0.901, 10.322], [2.488, 9.035, 10.104], [10.499, 6.681, 6.291], [5.989, 3.708, 5.568], [3.04, 1.259, 13.69], [4.013, 0.602, 11.151], [3.377, 1.341, 7.508], [1.235, 0.505, 11.104], [1.363, 6.176, 7.031], [10.441, 10.284, 11.744], [5.959, 2.256, 6.318], [4.479, 8.456, 13.294], [1.162, 3.162, 7.394], [6.44, 9.789, 7.276], [10.307, 8.737, 11.282], [3.105, 7.728, 13.859], [8.966, 0.43, 11.294], [8.837, 1.728, 7.538], [5.156, 6.067, 6.198], [8.263, 9.516, 9.094], [6.666, 4.734, 7.938], [5.213, 7.354, 9.396], [9.173, 4.882, 11.329], [4.788, 8.552, 5.652], [5.625, 4.983, 14.934], [2.761, 5.011, 10.639], [4.737, 2.256, 7.418], [6.743, 9.536, 12.705], [1.644, 3.34, 8.95], [6.424, 5.077, 6.344], [5.752, 8.334, 12.248], [10.17, 10.405, 13.337], [0.745, 0.386, 16.233], [7.917, 5.1, 10.299], [8.926, 6.031, 8.209], [8.643, 1.626, 9.146], [3.774, 10.405, 6.924], [4.298, 4.997, 14.048], [5.285, 1.648, 11.19], [4.245, 7.67, 8.155], [7.83, 5.786, 5.843], [5.201, 8.338, 10.685], [1.404, 4.589, 6.707], [2.121, 7.465, 12.612], [2.667, 0.133, 10.338], [8.938, 6.659, 6.698], [8.978, 0.225, 6.926], [0.733, 2.649, 13.779], [2.813, 1.052, 9.005], [0.158, 4.506, 10.682], [1.617, 3.832, 10.482], [3.151, 3.825, 14.059], [8.057, 2.208, 16.329], [8.75, 3.671, 12.288], [8.029, 9.513, 7.484], [0.408, 8.392, 16.971], [9.476, 1.389, 24.138], [4.228, 9.223, 23.036], [0.729, 7.784, 24.561], [5.977, 1.388, 24.138], [7.587, 8.028, 18.976], [9.476, 6.639, 24.136], [4.182, 9.922, 20.834], [2.478, 8.106, 22.744], [7.726, 9.226, 23.04], [2.477, 6.636, 24.134], [4.23, 4.384, 20.998], [0.723, 5.343, 24.503], [0.727, 3.972, 23.035], [0.934, 3.019, 19.169], [7.722, 5.345, 24.51], [0.658, 8.014, 19.085], [0.736, 9.347, 20.876], [7.728, 2.538, 24.564], [0.636, 4.092, 20.926], [5.977, 2.858, 22.748], [7.683, 0.938, 15.33], [7.728, 7.787, 24.564], [4.226, 7.784, 24.562], [7.725, 3.975, 23.038], [2.56, 8.707, 15.042], [6.161, 5.121, 16.912], [6.054, 0.105, 20.32], [9.423, 9.374, 18.909], [2.477, 2.856, 22.743], [4.225, 2.535, 24.562], [2.241, 5.154, 17.186], [7.722, 0.096, 24.512], [9.465, 0.136, 22.553], [5.72, 1.674, 19.089], [9.559, 6.314, 11.983], [0.729, 2.534, 24.562], [2.472, 0.132, 22.552], [2.692, 5.804, 20.512], [7.86, 1.367, 20.432], [0.685, 6.649, 20.591], [2.36, 0.13, 20.358], [9.074, 3.051, 15.418], [2.157, 6.796, 18.418], [2.057, 9.565, 18.621], [0.727, 9.222, 23.036], [9.475, 8.11, 22.748], [5.972, 0.135, 22.552], [0.723, 0.093, 24.505], [4.227, 3.973, 23.035], [2.473, 5.381, 22.551], [0.457, 1.303, 20.118], [7.732, 4.113, 20.87], [5.977, 6.636, 24.137], [5.971, 5.384, 22.55], [5.859, 5.609, 20.392], [2.797, 1.786, 19.367], [8.082, 5.619, 16.298], [4.227, 0.093, 24.508], [7.714, 9.341, 20.921], [5.978, 8.109, 22.749], [7.74, 6.629, 20.487], [9.464, 5.385, 22.551], [7.545, 2.902, 19.155], [9.402, 0.109, 20.495], [9.476, 2.86, 22.748], [2.477, 1.386, 24.135], [9.466, 5.401, 20.378], [4.226, 5.342, 24.507], [9.486, 3.844, 18.951], [6.279, 6.639, 18.263], [6.258, 9.444, 18.799], [9.236, 9.945, 16.559], [4.326, 6.875, 20.404], [9.53, 6.697, 16.42], [1.377, 7.248, 10.622], [6.008, 4.254, 18.894], [2.406, 4.444, 19.109], [3.596, 0.264, 16.686], [4.996, 2.164, 15.694], [0.546, 5.679, 16.167], [4.114, 2.39, 17.705], [4.864, 3.171, 10.645], [4.666, 5.154, 12.464], [4.132, 4.633, 16.985], [9.377, 7.815, 14.831], [4.967, 0.685, 14.401], [8.622, 8.074, 12.867], [9.252, 2.079, 13.574], [2.144, 2.879, 11.681], [9.552, 6.696, 18.542], [1.696, 3.186, 17.242], [8.647, 1.481, 17.69], [8.109, 8.292, 16.972], [2.072, 9.72, 16.612], [6.77, 7.082, 12.455], [3.453, 6.32, 14.593]]}, "structure_after_r2SCAN": {"cell_angstrom": [10.5, 10.5, 30.0], "elements": "Si O O O O O O Si O Si O O Si O Si Si O O O O O O O Si O Si Si Si O Si O O Si O Si O O O Si Si O O O O O O Si Si O O O O O O Si Si O O O O O Si Si O O O O Si O Si O Si O Hf Hf O Hf Hf Hf O O Hf Hf O O Hf Hf O Hf O O O O O O O Hf O Hf Hf O O O Hf O O O O O O Hf O O Hf O O O Hf O O O Hf O O O Hf O Hf O O O O O O O Hf Hf O Hf Hf O O O O Ce O Nb Ce O O O O O Ce O O O O Ce Ce Ce O O O O O Nb O O", "tags": "0001010101010001011001101010100111000001011010011110001100101100101111101222212122212212112121222111122122112211111112222221122111212121122121111111111111111111111111111", "positions_angstrom": [[4.192, 7.309, 6.558], [10.113, 2.678, 7.234], [5.676, 0.878, 5.436], [4.953, 5.824, 9.948], [7.445, 2.252, 6.941], [6.809, 2.821, 16.993], [2.158, 2.069, 6.712], [4.327, 4.667, 10.883], [2.629, 6.923, 6.33], [2.128, 2.482, 13.236], [1.363, 6.406, 8.658], [5.734, 1.824, 12.654], [7.486, 5.762, 8.892], [6.693, 7.176, 8.779], [5.198, 10.013, 6.255], [7.964, 0.427, 9.961], [8.448, 8.192, 6.691], [6.44, 0.889, 10.261], [2.48, 9.016, 10.098], [10.499, 6.681, 6.291], [5.989, 3.708, 5.568], [2.963, 1.153, 13.581], [3.991, 0.574, 11.137], [3.377, 1.341, 7.508], [1.174, 0.426, 11.082], [1.363, 6.176, 7.031], [10.372, 10.181, 11.686], [5.959, 2.256, 6.318], [4.328, 8.413, 13.273], [1.162, 3.162, 7.394], [6.44, 9.789, 7.276], [10.22, 8.664, 11.147], [3.003, 7.593, 13.844], [8.914, 0.398, 11.279], [8.837, 1.728, 7.538], [5.156, 6.067, 6.198], [8.263, 9.516, 9.094], [6.666, 4.734, 7.938], [5.213, 7.354, 9.396], [9.124, 4.808, 11.352], [4.788, 8.552, 5.652], [5.394, 4.512, 14.862], [2.707, 4.979, 10.632], [4.737, 2.256, 7.418], [6.562, 9.554, 12.743], [1.644, 3.34, 8.95], [6.424, 5.077, 6.344], [5.628, 8.327, 12.254], [10.059, 10.175, 13.273], [0.26, -0.053, 16.207], [7.892, 5.091, 10.303], [8.926, 6.031, 8.209], [8.643, 1.626, 9.146], [3.774, 10.405, 6.924], [4.125, 4.796, 13.962], [5.247, 1.644, 11.125], [4.245, 7.67, 8.155], [7.83, 5.786, 5.843], [5.154, 8.348, 10.671], [1.404, 4.589, 6.707], [2.027, 7.333, 12.592], [2.637, 0.114, 10.327], [8.938, 6.659, 6.698], [8.978, 0.225, 6.926], [0.58, 2.394, 13.67], [2.813, 1.052, 9.005], [0.1, 4.502, 10.652], [1.554, 3.818, 10.471], [2.879, 3.74, 13.959], [7.866, 1.813, 16.324], [8.728, 3.566, 12.278], [8.029, 9.513, 7.484], [-0.016, 7.931, 16.904], [8.978, 0.794, 24.045], [3.73, 8.627, 22.944], [0.231, 7.188, 24.468], [5.478, 0.792, 24.045], [7.133, 7.488, 18.91], [8.978, 6.043, 24.044], [3.691, 9.363, 20.733], [1.98, 7.511, 22.651], [7.227, 8.63, 22.947], [1.979, 6.04, 24.041], [3.745, 3.788, 20.888], [0.225, 4.748, 24.41], [0.229, 3.377, 22.942], [0.451, 2.473, 19.091], [7.224, 4.75, 24.417], [0.206, 7.478, 19.008], [0.248, 8.791, 20.791], [7.23, 1.942, 24.471], [0.198, 3.533, 20.829], [5.479, 2.263, 22.655], [7.43, 0.668, 15.215], [7.23, 7.192, 24.471], [3.728, 7.189, 24.47], [7.227, 3.38, 22.945], [2.34, 8.461, 15.032], [5.763, 4.606, 16.845], [5.565, -0.479, 20.226], [8.95, 8.82, 18.829], [1.979, 2.26, 22.65], [3.726, 1.939, 24.469], [1.779, 4.648, 17.091], [7.224, -0.499, 24.419], [8.967, -0.459, 22.46], [5.269, 1.112, 19.011], [9.486, 6.222, 12.061], [0.231, 1.939, 24.469], [1.974, -0.464, 22.459], [2.206, 5.221, 20.434], [7.375, 0.79, 20.35], [0.182, 6.091, 20.501], [1.874, -0.404, 20.308], [8.985, 2.63, 15.517], [1.682, 6.25, 18.359], [1.607, 9.028, 18.583], [0.229, 8.627, 22.943], [8.977, 7.515, 22.656], [5.474, -0.46, 22.459], [0.225, -0.502, 24.412], [3.728, 3.378, 22.942], [1.975, 4.786, 22.458], [-0.054, 0.74, 19.985], [7.202, 3.543, 20.767], [5.479, 6.04, 24.044], [5.473, 4.789, 22.458], [5.369, 5.021, 20.301], [2.301, 1.298, 19.402], [7.667, 5.21, 16.149], [3.729, -0.502, 24.415], [7.223, 8.757, 20.814], [5.48, 7.514, 22.656], [7.287, 6.054, 20.399], [8.966, 4.79, 22.458], [7.055, 2.341, 19.108], [8.919, -0.451, 20.42], [8.978, 2.265, 22.656], [1.979, 0.791, 24.042], [8.993, 4.862, 20.299], [3.728, 4.747, 24.414], [9.02, 3.32, 18.895], [5.855, 6.061, 18.223], [5.763, 8.865, 18.702], [8.81, 9.451, 16.536], [3.845, 6.287, 20.33], [9.113, 6.252, 16.33], [1.353, 7.228, 10.597], [5.439, 3.642, 18.767], [1.981, 3.884, 18.993], [3.012, 0.006, 16.852], [4.742, 1.686, 15.848], [0.142, 5.268, 16.018], [3.639, 2.021, 17.804], [4.801, 3.135, 10.53], [4.599, 5.004, 12.42], [3.684, 4.233, 16.852], [8.997, 7.547, 14.796], [4.94, 0.574, 14.237], [8.544, 7.995, 12.816], [9.082, 1.881, 13.567], [2.035, 2.792, 11.609], [9.098, 6.176, 18.406], [1.238, 2.683, 17.159], [8.273, 0.956, 17.665], [7.633, 7.811, 16.888], [1.657, 9.344, 16.609], [6.647, 7.078, 12.438], [3.453, 6.193, 14.503]]}, "run_times": ["melt and quench of 2 cells with the learned potential PET-MAD, 64 runs (169 atoms): 2,095 to 5,695 s each on 4 vCPUs (AMD EPYC, Intel Xeon).", "r²SCAN relaxation, 127 runs (169 atoms): 546 to 6,864 s each on 16 vCPUs (AMD EPYC, Intel Xeon).", "HSE06 single point, 4 runs (169 atoms): 672 to 1,962 s each on 16 vCPUs (AMD EPYC, Intel Xeon).", "r²SCAN relaxation, with no result as it passed its time limit: 21,604 s on 16 vCPUs (Intel Xeon)."]}